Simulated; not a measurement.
{"formula": "CdZnGe2P4", "space_group": "I-4", "property": "point defect", "of": {"defect": "C on P's site"}, "method": {"name": "HSE06 supercell at one k-point, with the atoms held where r²SCAN left them after a search in PBEsol, and corrected for its size", "program": "VASP 6.6.1, with our DFT code for the band gap and the permittivities, and pydefect 0.10.1 for the correction", "known_error": "Only two deep acceptors' levels were checked, which were 0.06 and 0.13 eV deeper than measured."}, "notes": ["Charges from +1 to −1 were calculated, in a supercell of 48 atoms whose images lie 10.4 Å apart. There, at one mean-value k-point, away from Γ, VASP relaxed ten defect structures with PBEsol, and then, with r²SCAN, the best at each charge that the defect held. A relaxation stops, often at its first step in the second functional, once it is predicted to gain under 4 meV more in the first or 8 meV in the second, and that gain is counted. One that runs out of steps may have up to 50 meV left. The size correction (after Kumagai and Oba) uses a static permittivity of 12.8 to 12.9 by axis.", "Only the nearest neighbours are listed, so longer bonds may be left out.", "The remaining notes are on the crystal's structure and ground state.", "The gap in r²SCAN is typically 20 to 30% too narrow, by our tests."], "caution": "Some of these results are doubtful; see the notes after them.", "values": {"host_band_gap_eV": 1.84, "stable_charges": [1, 0, -1], "transition_levels": [{"charges": "+1/0", "above_valence_band_eV": 0.0, "below_conduction_band_eV": 1.84}, {"charges": "0/-1", "above_valence_band_eV": 0.03, "below_conduction_band_eV": 1.82, "kind": "shallow acceptor"}]}, "structure": {"cell": {"a": 5.594, "c": 10.817}, "sites": [["Cd", "2a", 0, 0, 0], ["Zn", "2c", 0, 0.5, 0.25], ["Ge", "2b", 0, 0, 0.5], ["Ge", "2d", 0, 0.5, 0.75], ["P", "8g", 0.2311, 0.2379, 0.6302]], "relaxed_in": "r²SCAN", "starting_structure": "a calculated one from the Open Quantum Materials Database"}, "ground_state": {"method": "r²SCAN", "program": "our DFT code", "energy_above_hull_meV_per_atom": 12, "magnetic_order": "none"}, "notes_on_the_results": {"notes": ["VASP then ran HSE06 on three of the defect's structures and on the perfect cell, with the atoms held. Those are the states that were stable in r²SCAN or might become so, and the hybrid hasn't tested any other charge. The valence-band top is the perfect cell's highest level, moved by r²SCAN's step from its k-point to the true top, and the gap of 1.8 eV is HSE06's by our DFT code.", "As the Fermi level rises through the gap, the defect's charge goes from +1 to 0, then −1. (+1/0) lies 0.00 eV above the valence-band top and 1.84 eV below the conduction-band bottom. (0/−1) is shallow: no deeper state of its hole was found, and a hydrogen-like model with a calculated band mass of 0.35 free-electron masses binds it by roughly 0.029 eV.", "Counting from the valence-band top, the study from r²SCAN's energies, in the same gap, has (0/−1) shallow, about 0.029 eV from the valence-band top by a hydrogen-like model.", "At a charge of −1, it has 2 Ge at 1.98 Å, 1 Zn at 2.07 Å and 1 Cd at 2.26 Å, where P had 2 Ge at 2.34 Å, 1 Zn at 2.39 Å and 1 Cd at 2.53 Å. At a charge of +1, it has 1 P at 1.89 Å, 2 Ge at 2.03 to 2.08 Å and 1 Zn at 2.13 Å, where P had 2 Ge at 2.34 Å, 1 Zn at 2.39 Å and 1 Cd at 2.53 Å (of which 1 Cd is now 3.83 Å away), and lies 1.0 Å off the site, and one P atom has moved 0.9 Å towards the defect's site.", "In HSE06 some of the charge is in a band at a charge of 0, so that state is left out.", "These further numbers aren't settled. A state at a charge of 0 isn't counted, since some of the charge is in a band. If it is counted, then by HSE06's own states, at +1, 0 and −1, (0/−1) lies 0.10 eV above the valence-band top. The energy of so spread a hole depends on the cell. At its one k-point, the perfect crystal's highest filled level lies 0.23 eV below the valence-band top, and the hole gains up to 0.13 eV by exchange with itself.", "A shallow level's depth isn't the hybrid's own, since the model takes its mass and permittivity from the study in r²SCAN. The level (+1/0) lies so near the valence-band top that the charge +1 may not be stable."]}, "run_times": {"this_property": ["Our DFT code, r²SCAN single point (8 atoms, 4×4×4 k-mesh): 5 s on 4 vCPUs (Intel Xeon 6975P-C).", "Our DFT code, HSE06 single point with band energies (8 atoms, 5×5×5 k-mesh, bands at 2 k-points): 71 s on 16 vCPUs (AMD EPYC).", "Our DFT code, r²SCAN single point with band energies (8 atoms, 128 k-points, bands at 4 k-points): 6 s on 4 vCPUs (AMD EPYC).", "Our DFT code, r²SCAN DFPT Γ-point phonons, permittivity and Born charges with their ground state (8 atoms, 128 k-points, 9×9×9 k-mesh for the density and further k-points of its own for the field's response): 1.7 min on 16 vCPUs (AMD EPYC).", "pydefect, finite-size charge corrections, 11 runs: 2 to 3 s each on 4 vCPUs (AMD EPYC), summing to 27 s.", "Its runs, timed or not, include those on the perfect crystal, and the semilocal search for the defect's structures."]}}